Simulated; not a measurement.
{"formula": "CdBeO2", "space_group": "I-42d", "property": "surface energy and band edges", "of": {"face": "(1 0 2)", "termination": "O, with Cd2Be2O2 at 0.29 Å beneath it as cut"}, "method": {"name": "r²SCAN on a slab, with HSE06 for the band edges that are marked so", "program": "dft", "known_error": "In our tests on ten faces, ionisation energies were on average 0.4 eV off in HSE06 and 0.8 in r²SCAN, and up to 1.1 and 1.7 too low (MgO), and seven faces' affinities 0.3 and 0.4 eV off on average, and up to 0.9 and 1.2; the surface energy is untested."}, "notes": ["The cut breaks 7.1 Be–O (1.66 Å) and 7.1 Cd–O (2.22 Å) bonds per nm², for the two new faces together.", "The slab is bare and stoichiometric. A learned potential (PET-OMat) chose its cut and starting positions, from which r²SCAN relaxed it, with its middle held. A reconstruction may have been missed.", "The remaining notes are on the crystal's structure and ground state.", "The gap of an oxide of Zn, Cd, In or tetravalent Sn in r²SCAN is often half the real one."], "structure": {"cell": {"a": 4.648, "c": 7.667}, "sites": [["Cd", "4a", 0, 0, 0], ["Be", "4b", 0, 0, 0.5], ["O", "8d", 0.3496, 0.25, 0.125]], "relaxed_in": "r²SCAN", "starting_structure": "a calculated one from the Alexandria database", "slab": {"atoms": 88, "thickness_A": 16.3, "surface_cell": {"a": 4.65, "b": 12.05, "gamma": 90.0}}}, "values": {"surface_energy_J_per_m2": 1.11, "ionisation_energy_eV": 6.36, "electron_affinity_eV": 4.43, "ionisation_energy_hse06_eV": 6.99, "electron_affinity_hse06_eV": 4.08, "gap_at_face_eV": 1.93, "tensile_surface_stress_averaged_over_directions_N_per_m": -0.4, "outer_atoms_move_out_from_slab_middle_A": {"O": -0.09}}, "ground_state": {"method": "r²SCAN", "program": "dft", "energy_above_hull_meV_per_atom": 108, "magnetic_order": "none"}, "run_times": {"this_property": ["The learned potential PET-OMat, first guess at the structure, which DFT may not use (8 atoms): 8 s on 4 vCPUs (AMD EPYC).", "The learned potential PET-OMat, screening and relaxations of candidate slabs, 3 runs (at most 128 atoms): from 45 s (1 face) to 7.2 min (13 faces) on 16 vCPUs (AMD EPYC), summing to 9.1 min.", "r²SCAN relaxation in a fixed cell (32 atoms, 16 k-points, cell with vacuum, 6 steps): 36 s on 4 vCPUs (Intel Xeon 6975P-C).", "r²SCAN relaxation in a fixed cell, 2 runs (8 k-points, cell with vacuum, 5 steps): 39 s (48 atoms) and 41 s (56 atoms) on 16 vCPUs (Intel Xeon).", "r²SCAN single point, 4 runs: from 6 s (8 atoms, 128 k-points) to 46 s (32 atoms, 16 k-points, cell with vacuum) on 4 vCPUs (Intel Xeon), summing to 95 s.", "r²SCAN single point, 2 runs (cell with vacuum): 24 s (48 atoms, 15 k-points) and 39 s (56 atoms, 10 k-points) on 16 vCPUs.", "r²SCAN relaxation in a fixed cell, 3 runs (cell with vacuum): from 26 s (48 atoms, 16 k-points, 5 steps) to 38 s (88 atoms, 8 k-points, 5 steps) on 16 vCPUs (AMD EPYC), summing to 97 s.", "r²SCAN single point, 3 runs (cell with vacuum): from 17 s (48 atoms, 16 k-points) to 52 s (88 atoms, 10 k-points) on 16 vCPUs (AMD EPYC), summing to 1.7 min.", "r²SCAN single point, 3 runs (cell with vacuum): from 20 s (32 atoms, 9 k-points) to 31 s (48 atoms, 6 k-points) on 4 vCPUs (AMD EPYC), summing to 72 s.", "r²SCAN single point with band energies, 3 runs (cell with vacuum): from 50 s (48 atoms, 16 k-points, bands at 38 k-points) to 83 s (88 atoms, 10 k-points, bands at 18 k-points) on 16 vCPUs (AMD EPYC), summing to 3.4 min.", "r²SCAN single point with band energies, 2 runs (8 atoms, bands at 1 k-point): 5 s (75 k-points) and 6 s (5×5×5 k-mesh) on 4 vCPUs (AMD EPYC).", "HSE06 single point with band energies (8 atoms, 5×5×5 k-mesh, bands at 1 k-point): 8 s on 16 vCPUs (AMD EPYC).", "HSE06 single point, 3 runs (cell with vacuum): from 23 s (32 atoms, 9 k-points) to 57 s (56 atoms, 3 k-points) on 16 vCPUs (AMD EPYC), summing to 2.1 min.", "Together these used 5.7 vCPU-hours.", "These runs were for 3 cuts of its faces together."]}}